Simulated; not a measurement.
{"material": "amorphous SiO₂/largely crystalline HfO₂ with an oxide layer of 75% Na and 25% Ti", "family": "dipole layers between amorphous silica and largely crystalline hafnia", "design": {"dopant": "Ti", "codopant": "Na", "share": 75}, "added_cations_1e14_per_cm2": {"Na": 5.44, "Ti": 1.81}, "method": "Learned potentials made this structure. NEP89 quenched the two films, and PET-MAD relaxed them, and then, with every mass set to 25 u, melted the middle of the stack at 5000 K, held it at 3200 K for 4.5 ps, cooled it to 1400 K in 9 ps and then to 100 K, and relaxed it. r²SCAN at 500 eV (PAW, Γ point, dipole correction) then relaxed it for up to 12 steps, towards 0.12 eV/Å. Atoms tagged 0 stayed where the potentials put them, and those tagged 2 moved as one body. The undoped stacks' and crystalline oxides' values were calculated beforehand in the DFT code, with the same PAW files. A threshold shift is the vacuum step of a blank, which is the same stack with a layer of HfO₂, less this stack's.", "check_against_measurements": "This method missed its check: for six elements, differences between mean shifts were 0.32 V off, where 0.25 was allowed and predicting no change gives 0.44. That supports a large change's direction, and not its size. The other quantities are unchecked. No measured shift was compared for Na. Measured with Ti alone, in other stacks: about +0.25 V for 1 nm of its oxide (Maeng et al., Applied Physics Letters 96, 082905, 2010).", "limits": "There is no silicon channel, gate metal or fixed charge, and the layer was put at the interface by hand. The potentials have no explicit long-range electrostatics. PET-MAD's energies favour large dipoles more than r²SCAN's do, so it probably exaggerates differences between layers. The slab's free faces can set its gap. The melt's height is fixed by an assumed volume for each oxide, which the added thickness mostly repeats.", "note": "This is one small glass. Its step scatters from glass to glass by 0.6 to 1.2 V, depending on the layer, so only the mean of many is a prediction. A state's shares are as the DFT code divides it among the atoms, and another division would give other shares.", "zero_of_the_shifts": "The blank only adds HfO₂ to HfO₂, which should shift nothing, yet its vacuum step lies 0.26 ± 0.05 V from that of the stack with no layer, for an unknown cause. So the zero of these shifts is unsure by about that much, and those from the blank were mostly more negative than the measured ones.", "threshold_shift_of_all_cells_V": {"mean": -1.309, "standard_error": 0.075, "cells": 128, "mean_from_the_stack_with_no_layer": -1.045}, "r2SCAN": {"vacuum_step_hafnia_less_silica_eV": -0.953, "slab_gap_eV": 3.817, "highest_filled_state_shares": {"O": 0.95, "Si": 0.01, "Hf": 0.03, "Ti": 0.01, "Na": 0.01}, "lowest_empty_state_shares": {"O": 0.23, "Si": 0.03, "Hf": 0.01, "Ti": 0.73, "Na": 0.01}, "threshold_shift_V": -0.872, "largest_force_left_eV_per_angstrom": 0.119, "dopants": {"Na": {"effective_coordination_number": 4.1, "oxygen_bond_angstrom": 2.337, "share_of_its_oxygens_on_Si": 0.67, "share_of_its_oxygens_on_Hf": 0.52}, "Ti": {"effective_coordination_number": 3.76, "oxygen_bond_angstrom": 1.814, "share_of_its_oxygens_on_Si": 0.5, "share_of_its_oxygens_on_Hf": 0.5}}, "Si_O_Si_bridges": 42, "oxygens_on_one_Si": 12, "O_O_bonds": 0}, "structure_from_the_learned_potentials": {"cell_angstrom": [10.5, 10.5, 28.0], "elements": "O Si O O O O O O Si Si O O O Si O O O Si O O Si O O O Si Si O Si Si Si Si O O O O O O Si Si O Si O Si O O O O O Si Si O O O Si O O O Si O O Si O Si O O Si Si O O O O O Hf O O O Hf O O O O O O O O O Hf O Hf O O O O O O O Hf O O O O O Hf O Hf O O O Hf O Hf Hf Hf O O O Hf O Hf Hf O O O Hf Hf O Hf O Hf O O Hf O O O Hf O Hf Hf Hf O Hf O O O Ti Na Na Na O O Na Na O Na Ti O O O", "tags": "110000110001111101010001101100011000100010010101110001001001010101101000212111222211222212122122111221111212222212121111211221222122111112122111111111111111111", "positions_angstrom": [[0.679, 5.558, 10.787], [0.79, 1.314, 9.405], [7.84, 9.416, 5.728], [8.157, 5.403, 7.517], [1.144, 0.239, 5.974], [3.814, 4.537, 5.715], [5.985, 9.158, 10.68], [6.704, 0.94, 9.756], [5.002, 1.686, 6.25], [2.759, 5.348, 6.678], [5.724, 2.92, 5.504], [3.489, 1.682, 11.593], [4.155, 0.111, 9.498], [3.213, 0.278, 10.837], [0.16, 6.08, 13.835], [4.711, 3.953, 12.554], [7.448, 3.324, 9.025], [9.075, 5.695, 13.505], [1.737, 1.59, 8.097], [3.642, 9.567, 11.813], [8.158, 5.497, 5.889], [0.932, 2.723, 5.776], [3.029, 6.828, 6.096], [8.916, 5.315, 9.819], [9.794, 6.43, 10.67], [9.995, 9.21, 8.78], [9.858, 7.983, 10.025], [1.286, 4.04, 11.104], [6.322, 9.556, 6.294], [4.019, 7.942, 6.712], [8.679, 4.283, 8.567], [5.4, 5.8, 10.002], [8.832, 4.142, 13.027], [1.177, 5.092, 6.576], [6.14, 9.698, 7.912], [0.122, 8.522, 5.732], [1.718, 9.891, 15.311], [4.744, 5.787, 8.574], [5.435, 4.437, 5.959], [9.903, 0.354, 8.83], [4.079, 3.18, 11.338], [5.652, 0.36, 5.633], [0.051, 3.935, 6.354], [0.125, 1.246, 14.116], [9.838, 3.474, 7.749], [5.184, 3.044, 10.154], [8.956, 8.503, 7.768], [1.635, 0.303, 10.37], [1.169, 4.812, 14.181], [6.182, 2.34, 9.137], [4.578, 7.365, 8.148], [5.369, 8.294, 5.88], [9.338, 4.465, 5.4], [5.214, 9.156, 12.242], [8.583, 6.984, 5.489], [2.973, 9.179, 6.621], [0.546, 2.736, 10.291], [1.333, 9.26, 6.578], [5.412, 1.902, 7.795], [2.835, 4.04, 10.67], [9.041, 8.372, 6.146], [2.541, 2.027, 15.246], [1.845, 1.586, 6.477], [5.794, 10.333, 13.228], [5.596, 4.886, 7.521], [1.305, 0.969, 15.222], [5.729, 10.177, 9.433], [3.397, 1.702, 6.067], [1.335, 3.981, 12.738], [3.217, 5.222, 8.26], [0.969, 8.95, 8.135], [6.674, 5.241, 5.26], [6.419, 7.621, 22.314], [1.233, 2.329, 18.949], [10.375, 5.882, 22.687], [1.393, 5.945, 18.83], [8.009, 9.147, 17.412], [9.198, 2.412, 19.062], [2.317, 9.379, 22.734], [5.122, 9.37, 22.683], [2.636, 4.123, 20.91], [10.416, 4.134, 20.724], [6.894, 7.197, 17.578], [1.45, 4.153, 17.153], [2.318, 5.873, 22.728], [7.891, 0.624, 20.923], [6.417, 0.622, 22.31], [7.563, 9.375, 22.74], [0.116, 4.125, 18.649], [10.422, 0.625, 20.727], [8.163, 2.404, 15.281], [10.367, 2.386, 22.678], [2.641, 0.624, 20.919], [4.062, 7.403, 16.998], [5.172, 7.615, 20.725], [7.894, 7.628, 20.929], [2.847, 9.189, 16.889], [8.226, 6.049, 14.848], [6.416, 9.511, 18.573], [5.165, 4.12, 20.718], [2.311, 2.378, 22.729], [3.456, 0.602, 17.398], [5.163, 0.662, 18.496], [0.753, 1.305, 16.753], [2.542, 2.432, 17.354], [10.424, 7.64, 20.734], [1.554, 7.484, 16.823], [7.888, 4.13, 20.917], [3.756, 5.872, 21.201], [7.558, 2.375, 22.729], [9.006, 5.878, 21.213], [1.168, 4.127, 22.307], [5.229, 7.705, 18.615], [5.171, 0.617, 20.722], [6.106, 1.136, 16.606], [5.12, 5.866, 22.679], [8.284, 5.816, 16.985], [7.284, 9.276, 15.539], [0.263, 7.664, 18.542], [2.664, 5.788, 17.165], [5.116, 2.373, 22.676], [1.237, 9.506, 18.33], [3.956, 9.258, 19.001], [1.174, 7.628, 22.317], [1.168, 0.627, 22.312], [4.272, 5.833, 19.015], [3.757, 9.374, 21.206], [7.563, 5.871, 22.738], [9.001, 2.379, 21.204], [6.779, 4.437, 17.353], [10.373, 9.386, 22.698], [3.752, 2.374, 21.199], [6.452, 2.293, 18.812], [4.544, 9.493, 15.645], [9.409, 7.664, 16.971], [7.882, 2.424, 17.346], [3.974, 4.025, 17.019], [6.414, 4.122, 22.306], [10.481, 0.657, 18.569], [9.01, 9.378, 21.218], [2.642, 7.626, 20.922], [5.251, 3.992, 18.586], [3.95, 2.419, 19.057], [9.267, 5.91, 18.95], [2.454, 5.342, 14.967], [9.494, 2.741, 14.217], [5.821, 7.396, 14.99], [4.063, 3.579, 14.634], [6.998, 7.343, 9.79], [9.307, 9.27, 19.105], [9.249, 4.044, 17.148], [4.099, 6.135, 11.878], [6.747, 4.513, 11.505], [5.316, 7.701, 12.827], [0.254, 8.114, 15.039], [5.93, 10.405, 15.13], [0.168, 3.829, 15.004], [8.786, 0.541, 17.346], [8.919, 6.568, 12.064]]}, "structure_after_r2SCAN": {"cell_angstrom": [10.5, 10.5, 28.0], "elements": "O Si O O O O O O Si Si O O O Si O O O Si O O Si O O O Si Si O Si Si Si Si O O O O O O Si Si O Si O Si O O O O O Si Si O O O Si O O O Si O O Si O Si O O Si Si O O O O O Hf O O O Hf O O O O O O O O O Hf O Hf O O O O O O O Hf O O O O O Hf O Hf O O O Hf O Hf Hf Hf O O O Hf O Hf Hf O O O Hf Hf O Hf O Hf O O Hf O O O Hf O Hf Hf Hf O Hf O O O Ti Na Na Na O O Na Na O Na Ti O O O", "tags": "110000110001111101010001101100011000100010010101110001001001010101101000212111222211222212122122111221111212222212121111211221222122111112122111111111111111111", "positions_angstrom": [[0.711, 5.552, 10.717], [0.746, 1.297, 9.357], [7.84, 9.416, 5.728], [8.157, 5.403, 7.517], [1.144, 0.239, 5.974], [3.814, 4.537, 5.715], [5.902, 9.106, 10.596], [6.695, 0.909, 9.753], [5.002, 1.686, 6.25], [2.759, 5.348, 6.678], [5.724, 2.92, 5.504], [3.473, 1.601, 11.559], [4.127, 0.108, 9.449], [3.152, 0.23, 10.765], [-0.003, 5.758, 13.726], [4.589, 3.905, 12.469], [7.448, 3.324, 9.025], [8.943, 5.432, 13.282], [1.737, 1.59, 8.097], [3.496, 9.44, 11.678], [8.158, 5.497, 5.889], [0.932, 2.723, 5.776], [3.029, 6.828, 6.096], [8.958, 5.288, 9.795], [9.818, 6.424, 10.595], [9.995, 9.21, 8.78], [9.907, 7.989, 10.027], [1.229, 3.977, 10.936], [6.322, 9.556, 6.294], [4.019, 7.942, 6.712], [8.679, 4.283, 8.567], [5.327, 5.732, 10.032], [8.716, 3.926, 12.684], [1.177, 5.092, 6.576], [6.14, 9.698, 7.912], [0.122, 8.522, 5.732], [1.514, 9.526, 14.906], [4.744, 5.787, 8.574], [5.435, 4.437, 5.959], [9.903, 0.354, 8.83], [4.004, 3.109, 11.246], [5.652, 0.36, 5.633], [0.051, 3.935, 6.354], [-0.065, 0.893, 13.685], [9.838, 3.474, 7.749], [5.174, 2.985, 10.13], [8.956, 8.503, 7.768], [1.58, 0.298, 10.334], [1.009, 4.479, 13.993], [6.198, 2.313, 9.126], [4.578, 7.365, 8.148], [5.369, 8.294, 5.88], [9.338, 4.465, 5.4], [5.068, 9.065, 12.072], [8.583, 6.984, 5.489], [2.973, 9.179, 6.621], [0.432, 2.719, 10.169], [1.333, 9.26, 6.578], [5.412, 1.902, 7.795], [2.774, 3.913, 10.508], [9.041, 8.372, 6.146], [2.325, 1.657, 14.86], [1.845, 1.586, 6.477], [5.642, 10.283, 12.985], [5.596, 4.886, 7.521], [1.089, 0.601, 14.814], [5.701, 10.162, 9.393], [3.397, 1.702, 6.067], [1.249, 3.768, 12.533], [3.217, 5.222, 8.26], [0.969, 8.95, 8.135], [6.674, 5.241, 5.26], [6.17, 7.215, 21.905], [0.99, 1.92, 18.548], [10.126, 5.477, 22.278], [1.135, 5.558, 18.475], [7.789, 8.747, 17.036], [8.956, 2.026, 18.651], [2.068, 8.973, 22.326], [4.873, 8.964, 22.275], [2.387, 3.718, 20.502], [10.167, 3.729, 20.315], [6.661, 6.825, 17.191], [1.244, 3.779, 16.804], [2.069, 5.467, 22.32], [7.642, 0.219, 20.514], [6.168, 0.216, 21.902], [7.314, 8.969, 22.331], [-0.118, 3.728, 18.255], [10.173, 0.22, 20.318], [7.972, 2.039, 14.855], [10.118, 1.98, 22.269], [2.392, 0.218, 20.51], [3.865, 7.029, 16.593], [4.923, 7.21, 20.317], [7.645, 7.223, 20.521], [2.633, 8.807, 16.49], [7.971, 5.725, 14.535], [6.167, 9.132, 18.15], [4.916, 3.715, 20.309], [2.062, 1.972, 22.32], [3.223, 0.214, 17.015], [4.922, 0.277, 18.118], [0.51, 0.923, 16.335], [2.309, 2.043, 16.964], [10.175, 7.234, 20.326], [1.352, 7.106, 16.48], [7.639, 3.724, 20.508], [3.507, 5.467, 20.792], [7.31, 1.969, 22.32], [8.757, 5.473, 20.805], [0.919, 3.721, 21.898], [4.998, 7.324, 18.221], [4.922, 0.211, 20.314], [5.863, 0.831, 16.231], [4.872, 5.46, 22.27], [8.051, 5.431, 16.65], [7.098, 8.926, 15.164], [0.042, 7.287, 18.156], [2.474, 5.414, 16.862], [4.868, 1.968, 22.267], [0.998, 9.137, 17.926], [3.713, 8.859, 18.596], [0.925, 7.223, 21.908], [0.919, 0.222, 21.903], [4.014, 5.438, 18.6], [3.508, 8.968, 20.797], [7.314, 5.466, 22.329], [8.752, 1.973, 20.795], [6.555, 4.045, 16.975], [10.124, 8.981, 22.289], [3.503, 1.969, 20.791], [6.228, 1.895, 18.429], [4.339, 9.14, 15.27], [9.193, 7.272, 16.588], [7.658, 2.05, 16.948], [3.763, 3.607, 16.651], [6.165, 3.717, 21.897], [10.244, 0.27, 18.157], [8.761, 8.973, 20.809], [2.393, 7.22, 20.513], [5.03, 3.583, 18.199], [3.713, 2.022, 18.664], [9.009, 5.514, 18.563], [2.312, 5.001, 14.735], [9.311, 2.394, 13.811], [5.602, 7.051, 14.759], [3.946, 3.149, 14.398], [6.814, 7.14, 10.867], [9.072, 8.875, 18.704], [9.03, 3.663, 16.74], [3.889, 6.028, 11.798], [6.636, 4.24, 11.466], [5.279, 7.593, 12.6], [0.006, 7.836, 14.703], [5.744, 10.082, 14.838], [-0.019, 3.421, 14.675], [8.54, 0.155, 16.947], [8.877, 6.502, 11.971]]}, "run_times": ["melt and quench of 2 cells with the learned potential PET-MAD, 64 runs (159 atoms): 2,550 to 6,234 s each on 4 vCPUs (AMD EPYC, Intel Xeon).", "r²SCAN relaxation, 128 runs (159 atoms): 99 to 938 s each on 16 vCPUs (AMD EPYC, Intel Xeon).", "HSE06 single point, 4 runs (159 atoms): 542 to 815 s each on 16 vCPUs (AMD EPYC, Intel Xeon)."]}